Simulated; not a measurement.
{"formula": "AlP", "space_group": "F-43m", "property": "a dopant's or impurity's charge states, levels and formation energy", "of": {"defect": "C on Al's site"}, "series": ["Guests on Al's site in AlP (F-43m)", "C on Al's site in different crystals"], "results": {"r²SCAN": {"method": {"name": "r²SCAN supercell at one k-point, searched from several starting structures in PBEsol, with more supplied afterwards, corrected for its size, and set against HSE06's band edges, with the energies of the states that are stable or nearly so from a larger supercell of 128 atoms", "program": "VASP 6.6.1 for the supercells and the alignment of the band edges, and our DFT code for the host's permittivities, gap in HSE06 and competing phases, with our own scripts for the search, the relaxations and the size correction", "known_error": "As it's run here, 16 levels of single donors were 0.12 eV from measured ones on average, or 39% of their mean depth. It gave no value for 4 more, which may be the harder ones. The tests of the method as it's run here weren't blind: the calculation, and our rules for which values count, were refined after results on those cases had been seen, though nothing was fitted to them. With earlier builds and no larger supercell, a blind test missed our pass mark on 20 donors, whose depths were 0.15 eV from measured ones on average (75% of the mean depth). Formation energies were checked only for 8 interstitial 3d metals in Si, and were 0.43 eV (16%) from measured ones on average, and mostly too low.", "formation_energies": "They are VASP's, all lowered by 0.01 eV, which is our DFT code's difference from it on single points at a charge of +1, each with its own elements. That is because VASP's PAW files here are lighter."}, "values": {"host_band_gap_in_HSE06_eV": 2.28, "stable_charges": null, "transition_levels": [{"charges": "+1/0", "above_valence_band_eV": null, "below_conduction_band_eV": null}, {"charges": "0/-1", "above_valence_band_eV": null, "below_conduction_band_eV": null}], "formation_energy_with_fermi_level_at_valence_band_top_eV": {"+1": 2.41, "0": null, "-1": 5.95, "-2": 8.99}, "formation_energy_with_fermi_level_in_mid_gap_eV": null, "growth_for_these_energies": {"favours_the_defect": "most", "chemical_potentials_from_elements_at_0_K_eV": {"C": 0.0, "Al": -1.49}, "in_equilibrium_with": ["elemental C", "elemental P"]}, "unpaired_electrons": {"+1": 0, "0": 1, "-1": 0}}, "bader_charges": {"method": "Bader's partition of r²SCAN's density in our DFT code, on VASP's structures and spins, in units of e. They are usually much smaller than formal charges.", "by_the_cell's_charge": {"+1": {"guest": -0.95, "atom_that_it_replaces": 2.21, "nearest_neighbours": [{"element": "P", "count": 4, "mean_charge": -1.2, "in_the_perfect_crystal": -2.21}]}, "−1": {"guest": -1.58, "atom_that_it_replaces": 2.21, "nearest_neighbours": [{"element": "P", "count": 3, "mean_charge": -1.1, "in_the_perfect_crystal": -2.21}]}}}, "second_code": {"method": "Our DFT code repeated the stable states in r²SCAN as single points on VASP's structures and spins, with its own PAW files and its own energies of the elements. It then searched each for a lower electronic state, with the spin free and the atoms held. The structures, the band edges, any change in a larger supercell and any hydrogen-like estimate are taken from the first calculation, so those aren't checked. For a localised carrier only the closed shell at its structure was repeated, since its energy is taken from that.", "search_by_charge": {"+1": "It found no state more than 0.05 eV lower.", "−1": "It found no state more than 0.05 eV lower."}}}, "HSE06": {"method": {"name": "HSE06 supercell at one k-point, with the atoms relaxed from where r²SCAN left them after a search in PBEsol, and from the structures that were supplied afterwards, and corrected for its size, with r²SCAN's changes of energy in a larger supercell of 128 atoms", "program": "Our DFT code, after the semilocal runs in VASP 6.6.1, with our own scripts for the search, the relaxations and the size correction", "known_error": "As it's run here, 19 levels of single donors were 0.10 eV from measured ones on average, or 32% of their mean depth. It gave no value for 1 more, which may be the harder ones. The tests of the method as it's run here weren't blind: the calculation, and our rules for which values count, were refined after results on those cases had been seen, though nothing was fitted to them. With an earlier build of VASP, no larger supercell and the atoms held, a blind test missed our pass mark on 20 donors, whose depths were 0.13 eV from measured ones on average (59% of the mean depth)."}, "values": {"host_band_gap_eV": 2.28, "stable_charges": [1, 0, -1], "transition_levels": [{"charges": "+1/0", "above_valence_band_eV": 1.77, "below_conduction_band_eV": 0.51}, {"charges": "0/-1", "above_valence_band_eV": 1.82, "below_conduction_band_eV": 0.46}]}}, "DD-RSH-CAM": {"method": {"name": "DD-RSH-CAM supercell at one k-point, with the atoms relaxed from where r²SCAN left them after a search in PBEsol, and from the structures that were supplied afterwards, and corrected for its size, with r²SCAN's changes of energy in a larger supercell of 128 atoms", "program": "Our DFT code, after the semilocal runs in VASP 6.6.1, with our own scripts for the search, the relaxations and the size correction", "known_error": "As it's run here, 20 levels of single donors were 0.15 eV from measured ones on average, or 50% of their mean depth, and mostly too deep. The tests of the method as it's run here weren't blind: the calculation, and our rules for which values count, were refined after results on those cases had been seen, though nothing was fitted to them. With an earlier build of VASP, no larger supercell and the atoms held, a blind test missed our pass mark on 17 donors, whose depths were 0.19 eV from measured ones on average (79% of the mean depth)."}, "values": {"host_band_gap_eV": 2.49, "stable_charges": [1, 0, -1], "transition_levels": [{"charges": "+1/0", "above_valence_band_eV": 1.83, "below_conduction_band_eV": 0.66}, {"charges": "0/-1", "above_valence_band_eV": 2.01, "below_conduction_band_eV": 0.48}]}}}, "formation_energy_from_the_elements_in_mid_gap": {"about": "The guest comes from its element at 0 K, and any atom that it replaces returns to its own, so no compound limits their chemical potentials. The Fermi level is in the middle of HSE06's gap, and each method has its own lowest charge there. The elements have r²SCAN's structures and magnetic orders in each method, but for weak moments and moves worth under 0.05 eV, and any change that r²SCAN found in a larger supercell is added in each. Unless it's noted otherwise, the r²SCAN and rev-vdW-DF2 values are VASP's, shifted by our DFT code's difference from it on single points in r²SCAN. The HSE06 value comes from the same code and supercells as its levels, with no dispersion forces. The rev-vdW-DF2 value comes from single points in VASP on r²SCAN's structures and spins, at each charge within 0.5 eV of the lowest in r²SCAN. HSE06's and rev-vdW-DF2's formation energies haven't been checked against measurements.", "r²SCAN": {"no_value": "It isn't settled in this method."}, "HSE06": {"program": "our DFT code", "charge": 1, "energy_eV": 5.08, "by_charge_with_fermi_level_at_valence_band_top_eV": {"+1": 3.94, "0": 5.71, "−1": 7.53}}, "rev-vdW-DF2": {"no_value": "It isn't settled in this method."}}, "explaining_quantities": {"about": "These are for the first supercell, and the charges that came out stable, except those whose energy is only an estimate. Each functional relaxes from the last one's structure, and stops once it's predicted to gain under 8 meV more (16 in r²SCAN, after its first step), so distances may be a few hundredths of an Å off its own minimum, or still the last one's. One k-point can split bonds that should be equal, by as much as 6% for a soft centre in a narrow gap, and so a splitting of that size doesn't show a real distortion. A guest's move off its site may be false too. Orbitals are Kohn–Sham ones at the supercell's one k-point, which misses the band edges, and count from that functional's own valence-band top with no correction for the cell's charge, so they aren't transition levels. The nearest atoms needn't all be bonded.", "host_band_edges_on_r²SCAN's_structure_with_the_mean_potentials_aligned": {"r²SCAN": {"valence_band_top_eV": 0.0, "conduction_band_bottom_eV": 1.93}, "HSE06": {"valence_band_top_eV": -0.3, "conduction_band_bottom_eV": 1.98}}, "host_static_permittivity_in_r²SCAN_principal_values": [9.5, 9.5, 9.5], "r²SCAN": {"moments_and_shares": "within VASP's atomic spheres", "nearest_atoms_of_the_replaced_atom_Å": {"P": [2.37, 2.37, 2.37, 2.37]}, "by_charge": {"+1": {"is_settled": false, "nearest_atoms_Å": {"P": [2.01, 2.01, 2.01, 2.02]}, "guest_off_its_site_Å": 0.01, "largest_move_of_a_host_atom_Å": 0.37, "the_cell's_moment_μB": 0, "highest_filled_orbital": {"eV": -0.09, "percent_on_the_guest": 0}, "lowest_empty_orbital": {"eV": 1.48, "percent_on_the_guest": 32}}, "0": {"is_settled": false, "nearest_atoms_Å": {"P": [2.05, 2.05, 2.09, 2.12]}, "guest_off_its_site_Å": 0.01, "largest_move_of_a_host_atom_Å": 0.32, "percent_of_the_trapped_carrier_on_the_guest": 32}, "-1": {"is_settled": false, "no_atom_moved_in_this_functional": true, "nearest_atoms_Å": {"P": [1.86, 1.87, 1.87], "Al": [3.14]}, "guest_off_its_site_Å": 0.91, "largest_move_of_a_host_atom_Å": 0.38, "the_cell's_moment_μB": 0, "highest_filled_orbital": {"eV": 1.22, "percent_on_the_guest": 50}, "lowest_empty_orbital": {"eV": 2.3, "percent_on_the_guest": 22}}}}, "HSE06": {"moments_and_shares": "Hirshfeld's and Voronoi's, in our DFT code", "nearest_atoms_of_the_replaced_atom_Å": {"P": [2.37, 2.37, 2.37, 2.37]}, "by_charge": {"+1": {"nearest_atoms_Å": {"P": [2.01, 2.01, 2.01, 2.01]}, "guest_off_its_site_Å": 0.01, "largest_move_of_a_host_atom_Å": 0.37, "the_cell's_moment_μB": 0, "highest_filled_orbital": {"eV": -0.13, "percent_on_the_guest": 1}, "lowest_empty_orbital": {"eV": 1.98, "percent_on_the_guest": 13}}, "0": {"nearest_atoms_Å": {"P": [2.0, 2.01, 2.05, 2.07]}, "guest_off_its_site_Å": 0.02, "largest_move_of_a_host_atom_Å": 0.37, "the_cell's_moment_μB": 1, "moment_on_the_guest_μB": 0.15, "highest_filled_orbital": {"eV": 1.44, "percent_on_the_guest": 14}, "lowest_empty_orbital": {"eV": 2.18, "percent_on_the_guest": 13}}, "-1": {"no_atom_moved_in_this_functional": true, "nearest_atoms_Å": {"P": [1.86, 1.87, 1.87], "Al": [3.14]}, "guest_off_its_site_Å": 0.91, "largest_move_of_a_host_atom_Å": 0.38, "the_cell's_moment_μB": 0, "highest_filled_orbital": {"eV": 1.22, "percent_on_the_guest": 36}, "lowest_empty_orbital": {"eV": 2.76, "percent_on_the_guest": 8}}}}, "DD-RSH-CAM": {"moments_and_shares": "Hirshfeld's and Voronoi's, in our DFT code", "nearest_atoms_of_the_replaced_atom_Å": {"P": [2.37, 2.37, 2.37, 2.37]}, "by_charge": {"+1": {"nearest_atoms_Å": {"P": [2.0, 2.0, 2.01, 2.01]}, "guest_off_its_site_Å": 0.01, "largest_move_of_a_host_atom_Å": 0.37, "the_cell's_moment_μB": 0, "highest_filled_orbital": {"eV": -0.13, "percent_on_the_guest": 1}, "lowest_empty_orbital": {"eV": 2.16, "percent_on_the_guest": 12}}, "0": {"nearest_atoms_Å": {"P": [2.0, 2.0, 2.05, 2.06]}, "guest_off_its_site_Å": 0.02, "largest_move_of_a_host_atom_Å": 0.37, "the_cell's_moment_μB": 1, "moment_on_the_guest_μB": 0.15, "highest_filled_orbital": {"eV": 1.38, "percent_on_the_guest": 13}, "lowest_empty_orbital": {"eV": 2.36, "percent_on_the_guest": 13}}, "-1": {"no_atom_moved_in_this_functional": true, "nearest_atoms_Å": {"P": [1.86, 1.87, 1.87], "Al": [3.14]}, "guest_off_its_site_Å": 0.91, "largest_move_of_a_host_atom_Å": 0.38, "the_cell's_moment_μB": 0, "highest_filled_orbital": {"eV": 1.22, "percent_on_the_guest": 35}, "lowest_empty_orbital": {"eV": 2.96, "percent_on_the_guest": 8}}}}}, "structure": {"host": {"relaxed_in": "r²SCAN", "relaxed_by": "our DFT code", "cell": {"a": 5.478}, "sites": [["Al", "4a", 0, 0, 0], ["P", "4c", 0.25, 0.25, 0.25]], "starting_structure": "a measured one from the Crystallography Open Database"}, "defect_in_r²SCAN": {"supercell_vectors_Å": [[-8.218, 0.0, 8.218], [0.0, 8.218, 8.218], [-8.218, 8.218, 0.0]], "the_16_nearest_atoms_from_the_guest_by_charge_Å": {"+1, not settled": [["P", 1.16, -1.15, -1.17], ["P", -1.17, -1.15, 1.16], ["P", 1.16, 1.17, 1.16], ["P", -1.16, 1.17, -1.16], ["Al", 2.7, -2.69, 0.04], ["Al", 0.04, -2.69, 2.7], ["Al", -2.7, 0.05, 2.7], ["Al", 2.7, -0.04, 2.7], ["Al", -2.7, -2.69, -0.05], ["Al", -0.04, -2.69, -2.7], ["Al", 2.7, 0.05, -2.7], ["Al", 2.7, 2.71, -0.05], ["Al", -0.05, 2.71, 2.7], ["Al", -2.7, 2.71, 0.04], ["Al", 0.04, 2.71, -2.7], ["Al", -2.7, -0.03, -2.71]], "0, not settled": [["P", -1.18, 1.19, -1.18], ["P", 1.18, 1.2, 1.18], ["P", 1.21, -1.2, -1.22], ["P", -1.24, -1.2, 1.23], ["Al", 2.68, 2.68, -0.02], ["Al", 0.02, 2.68, -2.69], ["Al", -0.03, 2.68, 2.69], ["Al", -2.69, 2.68, 0.03], ["Al", 2.68, -0.03, 2.69], ["Al", -2.7, -0.03, -2.68], ["Al", 2.69, -2.7, 0.0], ["Al", 2.7, -0.01, -2.7], ["Al", 0.0, -2.7, -2.69], ["Al", -0.01, -2.7, 2.7], ["Al", -2.71, -2.71, 0.01], ["Al", -2.71, -0.02, 2.71]], "-1, not settled": [["P", 0.73, -1.54, -0.74], ["P", 0.7, 0.74, 1.57], ["P", -1.58, 0.72, -0.69], ["Al", -0.5, 2.2, -2.18], ["Al", 2.18, 2.21, 0.48], ["Al", 2.19, -0.45, -2.2], ["P", -1.9, -1.85, 1.88], ["P", 3.61, 0.9, -0.87], ["P", 0.86, 0.9, -3.62], ["P", 0.86, 3.64, -0.87], ["Al", 2.12, -3.17, 0.53], ["Al", 2.12, -0.52, 3.17], ["Al", -0.54, -3.17, -2.12], ["Al", -3.18, -0.53, -2.12], ["Al", -0.56, 2.13, 3.18], ["Al", -3.18, 2.13, 0.56]]}}}, "notes": {"on all the methods": ["Charges from +1 to −3 were calculated, in a supercell of 54 atoms whose images lie 11.6 Å apart. There, at one mean-value k-point, away from Γ, VASP relaxed 46 defect structures with PBEsol, and then, with r²SCAN, the best at each charge that the defect held. A relaxation stops, often at its first step in the second functional, once it is predicted to gain under 4 meV more in the first or 8 meV in the second (16 after its first step), and that gain is counted. One that runs out of steps may have up to 50 meV left. The size correction (after Kumagai and Oba) uses a static permittivity of 9.5. Of the structures in PBEsol, 24 began from random distortions, at charges of +1, 0, −1 and −2. Where PBEsol left other forms near the best there, the lowest few were relaxed in r²SCAN too. Last, four in PBEsol began from the best structure of a nearby charge. That stage found no clearly lower state that is counted. After all that, two more structures were supplied, since other runs of ours suggested a lower state or a further stable charge. At 0 and −1 there were two that we had relaxed from a structure of a separate search of ours for the same defect, in which learned potentials proposed the starting structures and r²SCAN relaxed them in a wider supercell. Each was relaxed in r²SCAN in the first supercell and, if it was sound there, in the larger one, which decides. That lowered r²SCAN's own state by 0.30 eV at −1. At 0 it gave no clearly lower state that is counted in r²SCAN. No such find was supplied at other charges, whose changes in the larger supercell stay as they were.", "Only the nearest neighbours are listed, so longer bonds may be left out.", "Every value leaves out spin–orbit coupling, which in r²SCAN narrows the host's gap by 0.02 eV (1%).", "The host was relaxed with its symmetry kept. On a coarser k-mesh that both codes took, VASP's gap with the supercell's PAW files differs from our DFT code's in HSE06 by +0.004 eV (+0.2%), and in DD-RSH-CAM by +0.014 eV (+0.6%).", "DD-RSH-CAM's share of exact exchange comes from the electronic permittivity in r²SCAN, and wasn't made self-consistent. Fitted to the screening in the random-phase approximation on r²SCAN's bands, its inverse range is 1.23 Å⁻¹.", "The search can still miss a lower structure. In 91 settled defects of a random sample, twelve further random starting structures at each charge that they held lowered the least energy at some Fermi level by over 0.1 eV in 11, in r²SCAN's first supercell. The median of those falls was 0.4 eV (17% of the gap), and the largest 1.9 eV. Counting unstable charges too, 27 of 424 states fell by over 0.1 eV. This record's values include no such further random structures.", "To scale any error here, 0.1 eV is 4.4% of this crystal's gap in HSE06. The tests and other runs of ours that the methods' notes cite mostly used earlier builds of the programs."], "on r²SCAN": ["Aligned by the mean electrostatic potential, HSE06's valence-band top lies 0.30 eV below r²SCAN's, and its conduction-band bottom 0.05 eV above r²SCAN's, whose gap is 1.93 eV with the supercell's settings. Unless it is said below, a deep level stays put while those edges move, so its depth changes by that edge's shift.", "With r²SCAN, VASP also relaxed the states that are stable or nearly so in a larger supercell, of 128 atoms whose images lie 15.5 Å apart, and corrected them likewise. That changed their energies by −0.26 eV at +1, −0.08 eV at 0, −0.07 eV at 0 with the electron trapped and −0.15 eV at −1. The results include those changes, while the structures are the first cell's. Any other charge takes the change of the nearest one that was repeated without a trapped carrier. Counting from the valence-band top, the first cell alone gave (+1/0) at 1.26 eV; (0/−1) unsettled at 2.17 eV. Not all of that is settled. A still larger cell might move (+1/0) and the formation energy by up to as much again, either way.", "At a charge of +1, it has 4 P at 2.01 Å, where Al had 4 P at 2.37 Å. At a charge of −1, it has 3 P at 1.87 Å, where Al had 4 P at 2.37 Å (of which 1 P is now 3.25 Å away), and lies 0.9 Å off the site. At a charge of 0 the defect has the localised electron. 32% of its orbital is on one C, with 41% in all on four P nearby. The C's 4 bonds to P, of 2.01 Å, lengthen by between 0.04 and 0.11 Å.", "The following capture's numbers are only for information, and aren't settled, since the energy of one of its two charges isn't. At a charge of 0 the defect can capture a hole from the valence-band top, which frees 1.45 eV. The atoms then move, by 1.2 amu^½ Å in mass-weighted distance, and give 0.24 eV to phonons, so the emission peaks at 1.22 eV. That relaxation includes its change of +0.01 eV from the first supercell to the larger one in r²SCAN, since that cell changed the two charges' energies unequally. Of the first supercell's 0.23 eV, 0.05 eV is the correction for the cell's size, mostly for the ions' polarisation beyond it. The motion and its forces are only those within the cell. By the forces that set off that motion, the phonons' mean energy is 44 meV, and so the Huang–Rhys factor is 5.4. That makes the band 0.24 eV wide at half its height in the cold, and 0.29 eV at 300 K. The two states' parabolas cross 1.6 eV up, which is the classical barrier to capture without light. Any error in HSE06's gap passes into these energies.", "At a charge of 0 the electron is loosely trapped. In our tests such ones came out up to 1.1 eV deeper than in HSE06, so that charge's energy and levels aren't settled. That charge may be the lowest in mid-gap, so the energy there isn't settled.", "These numbers aren't settled, and are only for information. The charges that came out stable are +1, 0 and −1. With the Fermi level at the valence-band top, the formation energy came out at 3.86 eV at a charge of 0. A localised carrier's energy is from an orbital of the distorted cell without it, and moves with its band edge from r²SCAN to HSE06. Counted from the valence-band top, the runs put the level (+1/0) at 1.45 eV and the level (0/−1) at 2.09 eV. In mid-gap the formation energy came out at 3.55 eV.", "The chemical potentials rest on energies at 0 K in r²SCAN, by our DFT code, of the elements, the host and any competing phases, each relaxed within its symmetry and searched for lower magnetic states in small cells. Those phases were picked from lists of known and predicted crystals by earlier calculations and learned potentials' estimates, so one may have been missed. Unmeasured cells that seem to be only the host with a little of the guest weren't counted."], "on HSE06": ["Our DFT code then relaxed the perfect cell and eight of the defect's structures in HSE06, on the same lattice. The perfect cell's atoms hardly moved. The valence-band top is the perfect cell's highest level, moved by HSE06's step from its k-point to the true top, and the gap of 2.3 eV is HSE06's by our DFT code.", "At each structure's end our DFT code searched for a lower electronic state, with the net spin free. The atoms were held in that search, so it can miss a state that is lower only once they have moved. For the states that count it found none more than 0.03 eV lower.", "Last, this hybrid relaxed the defect straight from each supplied structure. At −1 that gave the state that counts, whose gain on relaxing is from there. At 0 that gave no clearly lower state that is counted.", "With r²SCAN, VASP also relaxed the states that are stable or nearly so in a larger supercell, of 128 atoms whose images lie 15.5 Å apart, and corrected them likewise. That changed their energies by −0.26 eV at +1, −0.07 eV at 0 and −0.15 eV at −1. HSE06 wasn't run in that cell, and its energies at those charges are given the same changes. A still larger cell might move a level by up to as much again, either way. Any other charge takes the change of the nearest one that was repeated without a trapped carrier. Where its own electron is spread and not trapped, that state takes the change of the one without it.", "Counting from the valence-band top, the study from r²SCAN's energies, in the same gap, has (+1/0) at 1.45 eV; (0/−1) unsettled at 2.09 eV. That study's energy at a charge of 0 isn't plain r²SCAN's, whose self-interaction tends to spread a carrier. The trapped electron's energy is taken from its orbital, as calculated in the same structure without that carrier. Not all of that study's levels are settled.", "At a charge of +1, it has 4 P at 2.01 Å, where Al had 4 P at 2.37 Å. At a charge of 0, with one unpaired electron and 51% of the atoms' spin on one C, three P and one Al, it has 4 P at 2.00 to 2.07 Å, where Al had 4 P at 2.37 Å. At a charge of −1, it has 3 P at 1.87 Å, where Al had 4 P at 2.37 Å (of which 1 P is now 3.25 Å away), and lies 0.9 Å off the site.", "The defect's own relaxation in HSE06 gained 0.00 eV at +1, 0.04 eV at 0, 0.00 eV at −1, 0.01 eV at −2 and 0.01 eV at −3. With self-interaction taken out, the study in r²SCAN traps an electron 0.83 eV from the conduction-band bottom, at a charge of 0. Methods can differ by half an eV or more on such a carrier, even on one structure.", "That relaxation includes its change of +0.01 eV from the first supercell to the larger one in r²SCAN, since that cell changed the two charges' energies unequally. Of the first supercell's 0.23 eV, 0.05 eV is the correction for the cell's size, mostly for the ions' polarisation beyond it. The motion and its forces are only those within the cell. By the forces that set off that motion, the phonons' mean energy is 46 meV, and so the Huang–Rhys factor is 5.3. That makes the band 0.25 eV wide at half its height in the cold, and 0.30 eV at 300 K. The two states' parabolas cross 2.4 eV up, which is the classical barrier to capture without light. Any error in HSE06's gap passes into these energies. Stiff modes rule the phonons' mean energy, so the Huang–Rhys factor is a lower bound. This hybrid's light, as it's calculated here, wasn't checked against measurement.", "The charge 0 is stable by only 0.03 eV, which is within this method's error, so it may not be stable at all."], "on DD-RSH-CAM": ["Our DFT code then relaxed the perfect cell and eight of the defect's structures in DD-RSH-CAM, on the same lattice. The perfect cell's atoms hardly moved. The valence-band top is the perfect cell's highest level, moved by DD-RSH-CAM's step from its k-point to the true top, and the gap of 2.5 eV is DD-RSH-CAM's by our DFT code. DD-RSH-CAM's share of exact exchange falls from 100% at short range to 14% at long range, which is the inverse of the crystal's electronic permittivity, and is half way between at 0.4 Å.", "At each structure's end our DFT code searched for a lower electronic state, with the net spin free. The atoms were held in that search, so it can miss a state that is lower only once they have moved. For the states that count it found none more than 0.03 eV lower.", "Last, this hybrid relaxed the defect straight from each supplied structure. At −1 that gave the state that counts, whose gain on relaxing is from there. At 0 that gave no clearly lower state that is counted.", "With r²SCAN, VASP also relaxed the states that are stable or nearly so in a larger supercell, of 128 atoms whose images lie 15.5 Å apart, and corrected them likewise. That changed their energies by −0.26 eV at +1, −0.07 eV at 0 and −0.15 eV at −1. DD-RSH-CAM wasn't run in that cell, and its energies at those charges are given the same changes. A still larger cell might move a level by up to as much again, either way. Any other charge takes the change of the nearest one that was repeated without a trapped carrier. Where its own electron is spread and not trapped, that state takes the change of the one without it.", "Counting from the valence-band top, the study from r²SCAN's energies, in HSE06's gap of 2.3 eV, has (+1/0) at 1.45 eV; (0/−1) unsettled at 2.09 eV. That puts (+1/0) 0.83 eV below HSE06's conduction-band bottom. That study's energy at a charge of 0 isn't plain r²SCAN's, whose self-interaction tends to spread a carrier. The trapped electron's energy is taken from its orbital, as calculated in the same structure without that carrier. Not all of that study's levels are settled.", "At a charge of +1, it has 4 P at 2.01 Å, where Al had 4 P at 2.37 Å. At a charge of 0, with one unpaired electron and 45% of the atoms' spin on one C and three P, it has 4 P at 2.00 to 2.06 Å, where Al had 4 P at 2.37 Å. At a charge of −1, it has 3 P at 1.87 Å, where Al had 4 P at 2.37 Å (of which 1 P is now 3.25 Å away), and lies 0.9 Å off the site.", "The defect's own relaxation in DD-RSH-CAM gained 0.00 eV at +1, 0.05 eV at 0, 0.00 eV at −1, 0.01 eV at −2 and 0.01 eV at −3. With self-interaction taken out, the study in r²SCAN traps an electron 0.83 eV from the conduction-band bottom, at a charge of 0. Methods can differ by half an eV or more on such a carrier, even on one structure.", "That relaxation includes its change of +0.01 eV from the first supercell to the larger one in r²SCAN, since that cell changed the two charges' energies unequally. Of the first supercell's 0.23 eV, 0.05 eV is the correction for the cell's size, mostly for the ions' polarisation beyond it. The motion and its forces are only those within the cell. By the forces that set off that motion, the phonons' mean energy is 46 meV, and so the Huang–Rhys factor is 5.3. That makes the band 0.25 eV wide at half its height in the cold, and 0.29 eV at 300 K. The two states' parabolas cross 2.6 eV up, which is the classical barrier to capture without light. Any error in DD-RSH-CAM's gap passes into these energies. Stiff modes rule the phonons' mean energy, so the Huang–Rhys factor is a lower bound. This hybrid's light, as it's calculated here, wasn't checked against measurement.", "The charge 0 is stable by only 0.09 eV, which is within this method's error, so it may not be stable at all."]}, "run_times": ["HSE06 single point, with a search for lower states, in our DFT code, 2 runs (54 atoms): 103 to 104 s each on 8 vCPUs (AMD EPYC, Intel Xeon).", "HSE06 relaxation, with a search for lower states, in our DFT code, 7 runs (54 atoms): 120 to 743 s each on 8 vCPUs (AMD EPYC, Intel Xeon).", "HSE06 band edges of the host in our DFT code (2 atoms): 19 s on 16 vCPUs (Intel Xeon).", "DD-RSH-CAM single point, with a search for lower states, in our DFT code, 2 runs (54 atoms): 121 to 397 s each on 8 vCPUs (Intel Xeon).", "DD-RSH-CAM relaxation, with a search for lower states, in our DFT code, 7 runs (54 atoms): 134 to 658 s each on 8 vCPUs (AMD EPYC, Intel Xeon).", "DD-RSH-CAM band edges of the host in our DFT code (2 atoms): 33 s on 16 vCPUs (Intel Xeon).", "HSE06 relaxation, with a search for lower states, in our DFT code, 2 runs (54 atoms): 11 to 14 s each on one H100.", "DD-RSH-CAM relaxation, with a search for lower states, in our DFT code, 2 runs (54 atoms): 16 to 19 s each on one H100.", "HSE06 single point of a reference in our DFT code, 2 runs (1 to 4 atoms): 7 to 16 s each on 8 vCPUs (AMD EPYC).", "r²SCAN single point, with a search for lower states, in our DFT code, 4 runs (54 atoms): 48 to 230 s each on 8 vCPUs (AMD EPYC 9755, Intel Xeon).", "r²SCAN single point of a reference in our DFT code, 2 runs (1 to 4 atoms): 2 to 4 s each on 8 vCPUs (AMD EPYC)."]}